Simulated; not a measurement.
{"material": "amorphous Si₇₂Ca₁₇Y₁₁ oxynitride with 39% N", "nominal_atomic_percent": {"Ca": 6.84, "N": 23.31, "O": 36.46, "Si": 28.97, "Y": 4.43}, "how_its_cells_were_made": "The learned potential PET-MAD-S 1.6 cooled 6 melts of about 101 atoms (starting temperature 3900 to 4100 K) at 85 to 91 K/ps, with its pressure corrected to DFT's, to 45% of their starting temperature, and then to 300 K in a few ps. VASP, in r²SCAN+rVV10 without spin, then relaxed each glass's atoms and volume at 0 K. Springs kept the hot anions from pairing. So fast a quench leaves more disorder than a real glass has, and the composition may really crystallise or unmix.", "cell": "Number 4 of 6. One cell's values scatter about the glass's.", "atoms_in_the_cell": {"Ca": 6, "N": 23, "O": 37, "Si": 29, "Y": 5}, "structure": {"method": "A learned potential's quench, last relaxed in r²SCAN+rVV10 by our DFT code.", "cubic_cell_side_angstrom": 10.855, "positions_angstrom": {"Ca": [[10.2, 4.65, 4.2], [8.05, 4.32, 6.93], [6.5, 10.15, 5.04], [5.0, 5.51, 4.78], [1.15, 0.93, 5.64], [0.42, 6.06, 8.5]], "N": [[3.27, 1.42, 2.42], [7.08, 6.94, 10.71], [3.16, 5.22, 6.51], [1.2, 7.25, 6.75], [6.34, 8.42, 8.64], [4.15, 2.56, 10.09], [1.74, 3.81, 8.8], [3.64, 9.21, 9.2], [9.92, 10.35, 9.05], [7.9, 1.18, 9.3], [9.69, 5.33, 10.64], [6.86, 6.32, 3.47], [9.74, 7.76, 10.22], [1.13, 3.57, 2.81], [7.84, 9.78, 0.04], [6.7, 3.57, 3.05], [3.34, 7.52, 4.87], [4.02, 2.9, 7.51], [4.31, 6.64, 10.58], [10.09, 1.69, 7.27], [5.81, 1.22, 3.75], [8.09, 0.07, 6.85], [8.18, 2.54, 5.26]], "O": [[10.18, 4.37, 7.57], [10.76, 7.21, 1.95], [10.34, 9.94, 0.89], [10.45, 2.4, 9.53], [2.02, 10.72, 0.18], [4.11, 10.06, 4.16], [3.79, 4.18, 3.39], [2.54, 5.98, 2.14], [6.76, 7.11, 6.17], [8.14, 8.58, 4.38], [2.77, 8.06, 0.85], [3.55, 1.55, 5.21], [8.76, 8.34, 7.42], [5.67, 4.73, 9.32], [8.88, 5.98, 5.32], [8.05, 6.2, 8.43], [6.22, 4.88, 1.06], [1.67, 2.59, 0.4], [5.67, 3.35, 5.46], [1.55, 5.67, 4.39], [4.73, 9.31, 6.58], [0.25, 8.39, 4.52], [6.05, 1.06, 0.57], [6.46, 2.66, 8.14], [8.9, 4.68, 2.29], [9.87, 0.48, 4.7], [5.58, 0.04, 8.68], [5.8, 0.99, 6.5], [5.3, 9.07, 0.33], [1.29, 6.33, 10.67], [1.2, 9.88, 2.69], [1.36, 2.97, 6.58], [2.14, 9.72, 5.87], [3.13, 4.59, 0.3], [10.69, 9.79, 6.65], [0.45, 1.23, 1.93], [8.68, 1.5, 0.94]], "Si": [[3.93, 8.29, 10.57], [2.81, 6.2, 0.52], [6.69, 8.6, 10.41], [2.3, 4.71, 3.21], [2.63, 3.38, 10.21], [4.16, 0.87, 3.78], [10.63, 6.66, 0.45], [9.32, 9.84, 7.51], [9.04, 1.27, 5.9], [2.63, 3.85, 7.27], [0.93, 10.63, 1.29], [8.58, 6.45, 10.03], [7.55, 0.73, 0.08], [7.77, 6.99, 4.7], [5.77, 5.78, 10.61], [1.8, 2.21, 2.03], [7.3, 5.01, 2.51], [9.48, 9.44, 10.44], [6.74, 2.57, 4.33], [5.09, 3.24, 8.84], [0.21, 3.08, 7.94], [3.58, 9.08, 5.4], [4.97, 9.4, 8.22], [7.38, 7.51, 7.63], [6.8, 0.98, 7.93], [9.55, 1.19, 8.87], [2.31, 6.43, 5.78], [0.8, 8.66, 6.02], [4.75, 2.2, 6.17]], "Y": [[1.84, 7.85, 2.99], [4.08, 0.35, 10.58], [9.81, 9.58, 3.32], [5.11, 2.9, 1.76], [9.98, 3.22, 0.9]]}}, "density": {"method": "The volume that VASP's r²SCAN+rVV10 gave after the learned potential's quench.", "known_error": "It was 4% from the measured density (root mean square) in 45 oxide glasses and dense films.", "g_per_cm3": 3.13}, "thermal_conductivity": {"method": "Calculated by the harmonic theory of Allen and Feldman, in r²SCAN+rVV10 without spin, by our plane-wave PAW DFT code. That relaxed the cell's atoms again at its volume, to 0.003 eV/Å, and found its force constants by perturbation theory, at 500 eV and Γ. They were interpolated to 4×4×4 wavevectors, with the long-ranged forces of the Born charges. A mode's diffusivity sums its couplings to the others by the heat flux, and we gave that sum's delta function a Gaussian's standard deviation of 1.5 meV, which is four spacings of the lower half of the modes. The modes have Bose–Einstein statistics, and the structure is frozen at every temperature. Anharmonicity, the long free paths of sound waves, any electrons' heat and a film's interfaces are left out.", "known_error": "It usually reads low, and it failed its check on films. For about 55 bulk oxide glasses at room temperature, it gave a median 0.8 of the measured value, and 0.65 to 1.1 for eight in ten. About a quarter of those were measured as diffusivities, which we multiplied by our own heat capacities. For 19 oxide and nitride films the median was 0.8 too, but that range was 0.5 to 1.6, and it predicted the changes between one laboratory's films no better than assuming none. In–Zn and In–Ga–Zn oxides read 0.45 to 0.75, and no oxide of Hf or Zr could be checked. Other temperatures are nearly unchecked, and the cold values can be much lower still, as Si₃N₄'s was at 100 K.", "at_300_k_w_per_m_k": 0.912, "along_x_y_and_z_at_300_k_w_per_m_k": [0.936, 1.0, 0.8], "by_temperature_w_per_m_k": {"100 K": 0.396, "150 K": 0.587, "200 K": 0.729, "250 K": 0.834, "300 K": 0.912, "400 K": 1.02, "500 K": 1.08, "600 K": 1.12}}, "dielectric_response": {"method": "Perturbation theory in r²SCAN+rVV10 by our DFT code, on a shifted 2×2×2 mesh, with the ions' part from the harmonic modes at Γ. One soft mode can dominate that part in a cell.", "known_error": "These weren't themselves checked against measurements. In 356 oxide cells both constants were a median 2% above those of a method in VASP, whose static constant erred by about 25% against measured oxides. That one was 1.6 to 1.8 times too high for five of nine films with much La or Zr, and only 0.4 to 0.6 of the four highest measured constants, those of Nb₂O₅, SrTa₂O₆, LaLuO₃ and a bismuth borate.", "electronic_dielectric_constant": 3.23, "static_dielectric_constant": 9.34, "mean_born_charges_e": {"Ca": 2.43, "N": -2.24, "O": -1.98, "Si": 3.17, "Y": 3.65}}, "run_times": ["r²SCAN+rVV10 relaxation, perturbation theory with a field and Allen–Feldman sums in our DFT code (100 atoms): 447 s on 16 vCPUs (AMD EPYC)."]}